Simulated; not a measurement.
{"material": "MgPd on AlN(0001)", "family": "contacts to nitride semiconductors", "design": {"semiconductor": "AlN", "face": "(0001)", "contact": "MgPd"}, "name": "MgPd on AlN(0001)", "semiconductor": "AlN", "semiconductor_face": "(0001)", "contact": "MgPd", "contact_structure": "relaxed from COD 1538006", "contact_space_group": "Pm-3m", "spin": "none, so any magnetic order is left out", "terminating_element": null, "segregated_element": null, "method": "Periodic cells of alternating semiconductor and contact, each with two interfaces and its own orientation of the contact, which takes the strain. The learned potential PET-MAD chose each cell's endings and arrangement. Our DFT code then relaxed all but the semiconductor's middle in r²SCAN (PAW, 480 eV). A barrier joins r²SCAN's Fermi level to the bulk's HSE06 band edges through the electrostatic potential in that middle, with spin–orbit coupling in the valence edge. It is the named face's, and the interface energy is the mean of that face's and the opposite one's. The interface energy is against the bulk semiconductor and the strained contact, whose strain energy is the learned potential's, at the chemical potentials given, which are in the middle of any range that is left free, and against the pure element for any added atoms. That with no reservoir has each cell at the potentials that favour it least, of those that the two crystals allow. A relaxation has settled once its forces are under 0.12 eV/Å and the next step promises under 0.03 eV, or once they are under 0.35 eV/Å and two steps have gained under 0.03 eV.", "check_against_measurements": {"summary": "This method failed its comparison with measurements on such contacts. Against published electron barriers of 13 contacts on GaN and AlN, it was 1.16 eV off (root mean square), though studies of n-type and p-type layers differ by more than that among themselves. Within one study, the difference between two contacts was 1.00 eV off, which is worse than the 0.42 eV of predicting none. AlGaN₂, BN, most compounds and interface energies are unchecked. That comparison came before the search was made to favour stoichiometric faces, and a rerun of most of its cases was still worse than predicting none. The calculated gaps of GaN and AlN are 3.15 and 5.61 eV, against a measured 3.43 (Liu et al., MRS Proceedings) and 6.02 (Physical Review B 82, 075208, 2010). So these values are this method's, and aren't known to be a real contact's.", "properties": {}}, "notes": ["on this polar face the barrier is rough, as the potential's slope in the semiconductor's middle is followed in a straight line to the face", "every interface is clean and at 0 K; the search lets the outer 3 to 4 Å of each crystal mix, which for a reactive metal can take up most or all of the contact, as that may be only 11 Å thick", "the search is short and can miss the lowest arrangement, and the barriers have no image lowering or band bending", "the k-mesh is shifted to leave out the zone's centre, so states at a band's very edge aren't sampled; a negative barrier means that the Fermi level lies in the band, and its size is rough", "VASP supplied the band edges' small steps from the k-mesh to the true extrema, and the spin–orbit shift", "in choosing the cells, any more or less N than a stoichiometric face has was priced at whichever end of the semiconductor's range of chemical potentials favours it least", "the search could add or remove outer atoms, so the element that meets the contact needn't be the one that usually ends this face"], "electron_barrier_eV": 2.34, "hole_barrier_eV": 3.27, "hse06_band_gap_eV": 5.61, "interface_energy_J_per_m2": 1.96, "interface_energy_with_no_reservoir_J_per_m2": 2.1, "values_are": "means over the cells", "cells_without_a_result": 0, "barrier_standard_error_eV": 0.19, "barrier_standard_error_is": "from the 0.27 eV by which such a contact's cells usually scatter", "chemical_potentials_against_the_elements_eV": {"Al": -1.63, "N": -1.63, "Mg": -0.72, "Pd": -0.72}, "cells": [{"contact_face": "(111)", "contact_strains_percent": [4.4, 4.4], "area_angstrom2": 75.2, "formula": "Al81Mg29N81Pd30", "electron_barrier_eV": 2.31, "hole_barrier_eV": 3.3, "interface_energy_J_per_m2": 1.99, "rough_electron_barrier_at_the_opposite_face_eV": 3.72, "k_mesh": [4, 4, 1], "largest_force_eV_per_angstrom": 0.015, "relaxation_settled": true, "thickest_mixed_layer_angstrom": 0.0, "contact_atoms": 59, "contact_atoms_over_3.6_angstrom_from_the_semiconductors": 39, "structure_from_the_learned_potential": {"lattice_angstrom": [[9.318, 0.0, 0.0], [-4.659, 8.069, 0.0], [-0.023, 1.767, 36.154]], "species": ["Pd", "Pd", "Pd", "Pd", "Mg", "Mg", "Mg", "Mg", "Pd", "Pd", "Pd", "Pd", "Mg", "Mg", "Mg", "Mg", "Mg", "N", "N", "N", "N", "N", "N", "N", "N", "N", "Al", "Al", "Al", "Al", "Al", "Al", "Al", "Al", "Al", "N", "N", "N", "N", "N", "N", "N", "N", "N", "Al", "Al", "Al", "Al", "Al", "Al", "Al", "Al", "Al", "N", "N", "N", "N", "N", "N", "N", "N", "N", "Al", "Al", "Al", "Al", "Al", "Al", "Al", "Al", "Al", "N", "N", "N", "N", "N", "N", "N", "N", "N", "Al", "Al", "Al", "Al", "Al", "Al", "Al", "Al", "Al", "N", "N", "N", "N", "N", "N", "N", "N", "N", "Al", "Al", "Al", "Al", "Al", "Al", "Al", "Al", "Al", "N", "N", "N", "N", "N", "N", "N", "N", "N", "Al", "Al", "Al", "Al", "Al", "Al", "Al", "Al", "Al", "N", "N", "N", "N", "N", "N", "N", "N", "N", "Al", "Al", "Al", "Al", "Al", "Al", "Al", "Al", "Al", "N", "N", "N", "N", "N", "N", "N", "N", "N", "Al", "Al", "Al", "Al", "Al", "Al", "Al", "Al", "Al", "N", "N", "N", "N", "N", "N", "N", "N", "N", "Al", "Al", "Al", "Al", "Al", "Al", "Al", "Al", "Al", "Pd", "Pd", "Pd", "Pd", "Pd", "Pd", "Pd", "Mg", "Mg", "Mg", "Mg", "Pd", "Pd", "Pd", "Mg", "Mg", "Mg", "Mg", "Pd", "Pd", "Pd", "Pd", "Mg", "Mg", "Mg", "Mg", "Pd", "Pd", "Pd", "Pd", "Mg", "Mg", "Mg", "Mg", "Pd", "Pd", "Pd", "Pd", "Mg", "Mg", "Mg", "Mg"], "cartesian_positions_angstrom": [[-3.098, 5.389, -14.803], [1.56, 5.442, -14.658], [-0.778, 1.444, -14.615], [3.896, 1.445, -14.619], [1.56, 0.05, -14.194], [6.217, 0.048, -14.107], [3.853, 4.119, -13.805], [-0.731, 4.115, -13.807], [6.216, 2.786, -13.306], [3.953, 6.87, -13.271], [-0.836, 6.872, -13.274], [1.562, 2.769, -13.317], [-3.098, 5.497, -12.226], [1.553, 5.902, -11.825], [7.843, 1.116, -11.731], [4.582, 1.116, -11.733], [1.552, 0.949, -11.503], [6.211, 0.042, -10.42], [3.039, 5.383, -10.323], [0.064, 5.384, -10.324], [0.013, 0.075, -10.314], [3.09, 0.075, -10.314], [4.649, 2.627, -10.244], [7.772, 2.628, -10.242], [6.211, 5.373, -10.245], [1.551, 2.604, -10.195], [-1.51, 4.457, -9.775], [4.614, 4.457, -9.777], [3.123, 7.158, -9.718], [-0.019, 7.158, -9.718], [1.552, 4.401, -9.66], [-3.107, 7.139, -9.647], [6.21, 1.835, -9.606], [-0.014, 1.845, -9.533], [3.118, 1.845, -9.534], [-1.541, 4.477, -7.815], [4.647, 4.477, -7.816], [3.106, 7.181, -7.808], [0.0, 7.181, -7.808], [-3.106, 7.177, -7.769], [1.552, 4.465, -7.757], [6.211, 1.789, -7.73], [-0.003, 1.792, -7.678], [3.108, 1.792, -7.678], [6.211, 5.359, -7.224], [-0.003, 5.377, -7.206], [3.109, 5.376, -7.207], [1.553, 8.062, -7.179], [4.665, 2.708, -7.156], [-1.56, 2.708, -7.156], [4.653, 8.057, -7.157], [-1.547, 8.057, -7.157], [1.553, 2.694, -7.121], [-0.002, -0.009, -5.265], [-1.557, 2.696, -5.261], [-3.106, 5.374, -5.301], [3.108, -0.009, -5.265], [1.553, 2.691, -5.24], [-0.002, 5.381, -5.291], [6.212, -0.007, -5.279], [4.662, 2.696, -5.261], [3.107, 5.381, -5.291], [3.104, 7.166, -4.68], [6.211, 1.792, -4.681], [4.66, 4.489, -4.686], [-3.106, 7.162, -4.684], [-0.005, 1.791, -4.678], [-1.555, 4.489, -4.686], [0.002, 7.167, -4.68], [3.11, 1.791, -4.678], [1.553, 4.49, -4.685], [3.106, 7.173, -2.781], [6.212, 1.793, -2.781], [4.659, 4.483, -2.781], [-3.106, 7.173, -2.781], [0.0, 1.793, -2.781], [-1.553, 4.483, -2.781], [0.0, 7.173, -2.781], [3.106, 1.793, -2.781], [1.553, 4.483, -2.781], [0.0, 0.0, -2.193], [-1.553, 2.69, -2.193], [-3.106, 5.38, -2.193], [3.106, 0.0, -2.193], [1.553, 2.69, -2.193], [0.0, 5.38, -2.193], [6.212, 0.0, -2.193], [4.659, 2.69, -2.193], [3.106, 5.38, -2.193], [0.0, 0.0, -0.294], [-1.553, 2.69, -0.294], [-3.106, 5.38, -0.294], [3.106, 0.0, -0.294], [1.553, 2.69, -0.294], [0.0, 5.38, -0.294], [6.212, 0.0, -0.294], [4.659, 2.69, -0.294], [3.106, 5.38, -0.294], [3.106, 7.173, 0.294], [6.212, 1.793, 0.294], [4.659, 4.483, 0.294], [-3.106, 7.173, 0.294], [0.0, 1.793, 0.294], [-1.553, 4.483, 0.294], [0.0, 7.173, 0.294], [3.106, 1.793, 0.294], [1.553, 4.483, 0.294], [3.106, 7.173, 2.193], [6.212, 1.793, 2.193], [4.659, 4.483, 2.193], [-3.106, 7.173, 2.193], [0.0, 1.793, 2.193], [-1.553, 4.483, 2.193], [0.0, 7.173, 2.193], [3.106, 1.793, 2.193], [1.553, 4.483, 2.193], [0.0, 0.0, 2.781], [-1.553, 2.69, 2.781], [-3.106, 5.38, 2.781], [3.106, 0.0, 2.781], [1.553, 2.69, 2.781], [0.0, 5.38, 2.781], [6.212, 0.0, 2.781], [4.659, 2.69, 2.781], [3.106, 5.38, 2.781], [-0.002, 0.002, 4.691], [-1.556, 2.689, 4.688], [-3.106, 5.378, 4.691], [3.108, 0.002, 4.691], [1.553, 2.689, 4.696], [-0.001, 5.381, 4.696], [6.212, 0.003, 4.688], [4.661, 2.689, 4.688], [3.107, 5.381, 4.696], [3.101, 7.178, 5.261], [6.212, 1.794, 5.27], [4.66, 4.477, 5.261], [-3.106, 7.173, 5.25], [-0.006, 1.796, 5.261], [-1.555, 4.477, 5.261], [0.004, 7.178, 5.261], [3.112, 1.796, 5.261], [1.553, 4.484, 5.257], [-3.106, 7.174, 7.165], [-1.556, 4.475, 7.182], [0.007, 7.182, 7.181], [3.1, 7.182, 7.181], [4.662, 4.475, 7.182], [3.115, 1.797, 7.181], [-0.009, 1.797, 7.181], [1.553, 4.485, 7.184], [6.212, 1.794, 7.186], [-0.01, 5.388, 7.712], [3.116, 5.388, 7.712], [1.553, 2.681, 7.712], [-3.105, 5.384, 7.72], [-1.555, 8.07, 7.719], [-4.657, 8.07, 7.718], [6.212, 0.016, 7.774], [7.753, 2.684, 7.773], [4.671, 2.684, 7.772], [-0.022, 5.394, 9.637], [3.127, 5.393, 9.637], [1.552, 2.668, 9.636], [-3.106, 5.4, 9.654], [-1.57, 8.061, 9.651], [-4.644, 8.062, 9.651], [6.211, 0.017, 9.717], [7.75, 2.682, 9.716], [4.672, 2.681, 9.714], [1.552, 4.489, 10.133], [-3.108, 7.176, 10.265], [3.114, 7.2, 10.259], [-0.019, 1.774, 10.258], [4.686, 4.477, 10.256], [3.124, 1.773, 10.256], [-0.01, 7.2, 10.26], [-1.58, 4.478, 10.258], [6.21, 1.795, 10.469], [3.053, 5.341, 12.076], [1.558, 2.781, 12.064], [0.058, 5.344, 12.079], [6.216, 4.696, 12.421], [3.658, 0.31, 12.418], [8.778, 0.306, 12.418], [6.213, 1.777, 13.115], [-0.867, 3.064, 13.214], [1.559, 7.27, 13.215], [3.979, 3.069, 13.216], [-3.101, 7.122, 13.379], [-0.92, 5.883, 14.422], [1.556, 1.569, 14.35], [4.025, 5.884, 14.42], [1.555, 4.459, 14.694], [6.212, 4.397, 15.074], [3.937, 0.452, 15.067], [8.488, 0.453, 15.068], [1.551, 7.079, 15.974], [3.829, 3.158, 15.975], [-3.106, 7.141, 16.056], [-0.726, 3.158, 15.974], [1.55, 1.786, 16.858], [-0.771, 5.809, 16.971], [6.209, 1.77, 16.711], [3.87, 5.809, 16.97], [3.898, 0.457, 17.729], [1.548, 4.452, 17.653], [8.515, 0.457, 17.73], [6.206, 4.427, 17.732], [-0.785, 3.136, 18.701], [-3.114, 7.155, 18.674], [3.875, 3.136, 18.701], [1.545, 7.164, 18.681], [1.543, 1.769, 19.408], [-0.8, 5.835, 19.603], [6.202, 1.787, 19.384], [3.887, 5.836, 19.603], [6.201, 4.476, 20.36], [8.513, 0.452, 20.371], [1.542, 4.506, 20.323], [3.886, 0.452, 20.369]]}, "structure_relaxed_in_r2scan": {"lattice_angstrom": [[9.318, 0.0, 0.0], [-4.659, 8.069, 0.0], [0.012, 1.781, 36.178]], "species": ["Pd", "Pd", "Pd", "Pd", "Mg", "Mg", "Mg", "Mg", "Pd", "Pd", "Pd", "Pd", "Mg", "Mg", "Mg", "Mg", "Mg", "N", "N", "N", "N", "N", "N", "N", "N", "N", "Al", "Al", "Al", "Al", "Al", "Al", "Al", "Al", "Al", "N", "N", "N", "N", "N", "N", "N", "N", "N", "Al", "Al", "Al", "Al", "Al", "Al", "Al", "Al", "Al", "N", "N", "N", "N", "N", "N", "N", "N", "N", "Al", "Al", "Al", "Al", "Al", "Al", "Al", "Al", "Al", "N", "N", "N", "N", "N", "N", "N", "N", "N", "Al", "Al", "Al", "Al", "Al", "Al", "Al", "Al", "Al", "N", "N", "N", "N", "N", "N", "N", "N", "N", "Al", "Al", "Al", "Al", "Al", "Al", "Al", "Al", "Al", "N", "N", "N", "N", "N", "N", "N", "N", "N", "Al", "Al", "Al", "Al", "Al", "Al", "Al", "Al", "Al", "N", "N", "N", "N", "N", "N", "N", "N", "N", "Al", "Al", "Al", "Al", "Al", "Al", "Al", "Al", "Al", "N", "N", "N", "N", "N", "N", "N", "N", "N", "Al", "Al", "Al", "Al", "Al", "Al", "Al", "Al", "Al", "N", "N", "N", "N", "N", "N", "N", "N", "N", "Al", "Al", "Al", "Al", "Al", "Al", "Al", "Al", "Al", "Pd", "Pd", "Pd", "Pd", "Pd", "Pd", "Pd", "Mg", "Mg", "Mg", "Mg", "Pd", "Pd", "Pd", "Mg", "Mg", "Mg", "Mg", "Pd", "Pd", "Pd", "Pd", "Mg", "Mg", "Mg", "Mg", "Pd", "Pd", "Pd", "Pd", "Mg", "Mg", "Mg", "Mg", "Pd", "Pd", "Pd", "Pd", "Mg", "Mg", "Mg", "Mg"], "cartesian_positions_angstrom": [[-3.096, 5.383, -14.819], [1.562, 5.429, -14.676], [-0.782, 1.423, -14.649], [3.902, 1.428, -14.664], [1.564, 0.044, -14.209], [6.216, 0.036, -14.13], [3.852, 4.1, -13.869], [-0.732, 4.102, -13.863], [6.223, 2.773, -13.326], [3.951, 6.856, -13.279], [-0.829, 6.851, -13.284], [1.566, 2.727, -13.387], [-3.092, 5.468, -12.23], [1.556, 5.881, -11.831], [7.842, 1.125, -11.732], [4.583, 1.127, -11.737], [1.55, 0.98, -11.492], [6.212, 0.05, -10.402], [3.037, 5.387, -10.296], [0.07, 5.387, -10.296], [0.014, 0.083, -10.299], [3.091, 0.083, -10.3], [4.648, 2.629, -10.222], [7.775, 2.629, -10.22], [6.213, 5.374, -10.239], [1.553, 2.611, -10.153], [-1.508, 4.46, -9.77], [4.615, 4.46, -9.772], [3.122, 7.163, -9.718], [-0.016, 7.164, -9.719], [1.553, 4.409, -9.643], [-3.106, 7.142, -9.652], [6.211, 1.841, -9.602], [-0.015, 1.846, -9.521], [3.121, 1.846, -9.523], [-1.542, 4.48, -7.802], [4.648, 4.479, -7.803], [3.106, 7.185, -7.797], [-0.0, 7.184, -7.797], [-3.106, 7.179, -7.763], [1.553, 4.468, -7.736], [6.212, 1.792, -7.718], [-0.004, 1.792, -7.662], [3.11, 1.792, -7.663], [6.212, 5.363, -7.224], [-0.004, 5.38, -7.205], [3.11, 5.381, -7.205], [1.552, 8.065, -7.178], [4.666, 2.709, -7.155], [-1.56, 2.71, -7.155], [4.653, 8.058, -7.157], [-1.547, 8.059, -7.157], [1.553, 2.694, -7.121], [-0.002, -0.008, -5.259], [-1.557, 2.698, -5.254], [-3.106, 5.377, -5.294], [3.107, -0.009, -5.259], [1.553, 2.693, -5.234], [-0.002, 5.384, -5.284], [6.212, -0.005, -5.272], [4.662, 2.698, -5.254], [3.108, 5.384, -5.284], [3.104, 7.168, -4.684], [6.212, 1.794, -4.685], [4.66, 4.49, -4.69], [-3.106, 7.163, -4.687], [-0.004, 1.792, -4.683], [-1.554, 4.49, -4.69], [0.002, 7.168, -4.684], [3.11, 1.792, -4.683], [1.553, 4.491, -4.69], [3.106, 7.173, -2.781], [6.212, 1.793, -2.781], [4.659, 4.483, -2.781], [-3.106, 7.173, -2.781], [0.0, 1.793, -2.781], [-1.553, 4.483, -2.781], [0.0, 7.173, -2.781], [3.106, 1.793, -2.781], [1.553, 4.483, -2.781], [0.0, 0.0, -2.193], [-1.553, 2.69, -2.193], [-3.106, 5.38, -2.193], [3.106, 0.0, -2.193], [1.553, 2.69, -2.193], [0.0, 5.38, -2.193], [6.212, 0.0, -2.193], [4.659, 2.69, -2.193], [3.106, 5.38, -2.193], [0.0, 0.0, -0.294], [-1.553, 2.69, -0.294], [-3.106, 5.38, -0.294], [3.106, 0.0, -0.294], [1.553, 2.69, -0.294], [0.0, 5.38, -0.294], [6.212, 0.0, -0.294], [4.659, 2.69, -0.294], [3.106, 5.38, -0.294], [3.106, 7.173, 0.294], [6.212, 1.793, 0.294], [4.659, 4.483, 0.294], [-3.106, 7.173, 0.294], [0.0, 1.793, 0.294], [-1.553, 4.483, 0.294], [0.0, 7.173, 0.294], [3.106, 1.793, 0.294], [1.553, 4.483, 0.294], [3.106, 7.173, 2.193], [6.212, 1.793, 2.193], [4.659, 4.483, 2.193], [-3.106, 7.173, 2.193], [0.0, 1.793, 2.193], [-1.553, 4.483, 2.193], [0.0, 7.173, 2.193], [3.106, 1.793, 2.193], [1.553, 4.483, 2.193], [0.0, 0.0, 2.781], [-1.553, 2.69, 2.781], [-3.106, 5.38, 2.781], [3.106, 0.0, 2.781], [1.553, 2.69, 2.781], [0.0, 5.38, 2.781], [6.212, 0.0, 2.781], [4.659, 2.69, 2.781], [3.106, 5.38, 2.781], [-0.002, 0.001, 4.686], [-1.556, 2.688, 4.683], [-3.106, 5.377, 4.686], [3.108, 0.001, 4.686], [1.553, 2.69, 4.691], [-0.0, 5.38, 4.691], [6.212, 0.003, 4.683], [4.662, 2.688, 4.683], [3.106, 5.38, 4.691], [3.101, 7.177, 5.267], [6.212, 1.793, 5.28], [4.66, 4.476, 5.266], [-3.106, 7.173, 5.254], [-0.006, 1.795, 5.267], [-1.554, 4.476, 5.266], [0.006, 7.177, 5.266], [3.112, 1.796, 5.266], [1.553, 4.483, 5.269], [-3.107, 7.173, 7.155], [-1.556, 4.473, 7.171], [0.008, 7.18, 7.17], [3.099, 7.18, 7.173], [4.662, 4.472, 7.172], [3.116, 1.796, 7.171], [-0.009, 1.796, 7.173], [1.553, 4.483, 7.185], [6.213, 1.792, 7.188], [-0.013, 5.388, 7.731], [3.12, 5.386, 7.733], [1.554, 2.675, 7.734], [-3.105, 5.379, 7.732], [-1.553, 8.07, 7.73], [-4.659, 8.07, 7.735], [6.212, 0.009, 7.797], [7.757, 2.684, 7.796], [4.669, 2.683, 7.795], [-0.026, 5.396, 9.629], [3.132, 5.393, 9.633], [1.556, 2.661, 9.633], [-3.105, 5.399, 9.634], [-1.57, 8.06, 9.631], [-4.643, 8.061, 9.639], [6.211, 0.01, 9.715], [7.757, 2.683, 9.713], [4.673, 2.679, 9.712], [1.552, 4.486, 10.14], [-3.105, 7.173, 10.221], [3.118, 7.202, 10.299], [-0.018, 1.768, 10.3], [4.695, 4.475, 10.292], [3.128, 1.764, 10.294], [-0.015, 7.202, 10.295], [-1.584, 4.479, 10.295], [6.217, 1.792, 10.471], [3.026, 5.316, 12.098], [1.558, 2.82, 12.092], [0.102, 5.315, 12.112], [6.208, 4.668, 12.451], [3.669, 0.31, 12.454], [8.726, 0.327, 12.457], [6.231, 1.758, 13.057], [-0.871, 3.062, 13.246], [1.555, 7.263, 13.25], [3.99, 3.053, 13.238], [-3.121, 7.116, 13.392], [-0.939, 5.884, 14.412], [1.542, 1.548, 14.334], [4.016, 5.892, 14.414], [1.548, 4.451, 14.703], [6.198, 4.418, 15.095], [3.91, 0.446, 15.091], [8.475, 0.458, 15.09], [1.528, 7.081, 15.999], [3.827, 3.159, 15.991], [-3.13, 7.155, 16.072], [-0.752, 3.176, 16.004], [1.54, 1.794, 16.846], [-0.789, 5.823, 16.964], [6.203, 1.77, 16.705], [3.864, 5.817, 16.959], [3.891, 0.468, 17.732], [1.531, 4.467, 17.609], [8.518, 0.458, 17.733], [6.192, 4.436, 17.732], [-0.78, 3.146, 18.704], [-3.113, 7.158, 18.684], [3.869, 3.147, 18.7], [1.544, 7.166, 18.691], [1.553, 1.759, 19.406], [-0.784, 5.838, 19.593], [6.209, 1.792, 19.378], [3.897, 5.842, 19.589], [6.221, 4.47, 20.354], [8.527, 0.461, 20.374], [1.563, 4.49, 20.28], [3.913, 0.458, 20.372]]}}, {"contact_face": "(111)", "contact_strains_percent": [6.3, 6.3], "area_angstrom2": 58.5, "formula": "Al63Mg22N63Pd20", "electron_barrier_eV": 2.38, "hole_barrier_eV": 3.23, "interface_energy_J_per_m2": 1.93, "rough_electron_barrier_at_the_opposite_face_eV": 3.42, "k_mesh": [4, 4, 1], "largest_force_eV_per_angstrom": 0.101, "relaxation_settled": true, "thickest_mixed_layer_angstrom": 0.0, "contact_atoms": 42, "contact_atoms_over_3.6_angstrom_from_the_semiconductors": 29, "structure_from_the_learned_potential": {"lattice_angstrom": [[-1.553, 8.069, 0.0], [-6.212, -5.38, 0.0], [-0.203, -3.411, 35.438]], "species": ["Pd", "Pd", "Pd", "Mg", "Mg", "Mg", "Pd", "Pd", "Mg", "Mg", "Mg", "Mg", "N", "N", "N", "N", "N", "N", "N", "Al", "Al", "Al", "Al", "Al", "Al", "Al", "N", "N", "N", "N", "N", "N", "N", "Al", "Al", "Al", "Al", "Al", "Al", "Al", "N", "N", "N", "N", "N", "N", "N", "Al", "Al", "Al", "Al", "Al", "Al", "Al", "N", "N", "N", "N", "N", "N", "N", "Al", "Al", "Al", "Al", "Al", "Al", "Al", "N", "N", "N", "N", "N", "N", "N", "Al", "Al", "Al", "Al", "Al", "Al", "Al", "N", "N", "N", "N", "N", "N", "N", "Al", "Al", "Al", "Al", "Al", "Al", "Al", "N", "N", "N", "N", "N", "N", "N", "Al", "Al", "Al", "Al", "Al", "Al", "Al", "N", "N", "N", "N", "N", "N", "N", "Al", "Al", "Al", "Al", "Al", "Al", "Al", "N", "N", "N", "N", "N", "N", "N", "Al", "Al", "Al", "Al", "Al", "Al", "Al", "Pd", "Pd", "Pd", "Mg", "Mg", "Mg", "Pd", "Pd", "Pd", "Mg", "Mg", "Mg", "Pd", "Pd", "Pd", "Mg", "Mg", "Mg", "Pd", "Pd", "Pd", "Mg", "Mg", "Mg", "Pd", "Pd", "Pd", "Mg", "Mg", "Mg"], "cartesian_positions_angstrom": [[-2.406, 6.075, -14.473], [-4.008, 1.535, -14.439], [-5.528, -3.106, -14.12], [-6.056, -0.359, -14.007], [-4.361, 4.33, -13.826], [-1.507, 0.642, -13.542], [-2.065, 3.334, -13.019], [-3.562, -1.24, -12.99], [-1.956, 6.054, -11.857], [-4.344, 1.041, -11.802], [-6.325, 3.579, -11.723], [-6.142, -1.9, -11.616], [-4.717, 2.666, -10.394], [-7.732, 2.638, -10.375], [-6.204, -0.053, -10.38], [-4.714, -2.766, -10.298], [-3.157, 0.074, -10.28], [-1.484, 2.723, -10.249], [-3.065, 5.428, -10.231], [-4.612, 4.5, -9.741], [-1.606, -0.836, -9.701], [-3.055, 1.869, -9.679], [-4.614, -0.926, -9.655], [-6.219, 1.722, -9.651], [-1.571, 4.478, -9.604], [-6.26, -3.664, -9.586], [-4.657, 4.477, -7.819], [-1.56, -0.87, -7.789], [-6.211, 1.772, -7.776], [-4.659, -0.91, -7.776], [-3.107, 1.82, -7.783], [-1.542, 4.489, -7.733], [-6.217, -3.617, -7.728], [-3.115, 5.394, -7.197], [-4.661, 2.699, -7.183], [-4.649, -2.706, -7.179], [-3.11, 0.017, -7.185], [-6.201, -0.012, -7.148], [-1.557, 8.044, -7.149], [-1.554, 2.692, -7.151], [-4.655, -2.694, -5.282], [-6.207, -0.002, -5.265], [-3.108, 0.003, -5.286], [-4.661, 2.692, -5.286], [0.001, -0.01, -5.265], [-1.554, 2.688, -5.265], [-3.112, 5.382, -5.291], [-6.21, -3.589, -4.678], [-1.558, 4.486, -4.68], [-4.654, -0.901, -4.678], [-6.208, 1.791, -4.672], [-1.558, -0.899, -4.679], [-3.11, 1.793, -4.678], [-4.657, 4.483, -4.68], [-6.212, -3.586, -2.781], [-1.553, 4.483, -2.781], [-4.659, -0.897, -2.781], [-6.212, 1.793, -2.781], [-1.553, -0.897, -2.781], [-3.106, 1.793, -2.781], [-4.659, 4.483, -2.781], [-4.659, -2.69, -2.193], [-6.212, 0.0, -2.193], [-3.106, 0.0, -2.193], [-4.659, 2.69, -2.193], [0.0, 0.0, -2.193], [-1.553, 2.69, -2.193], [-3.106, 5.38, -2.193], [-4.659, -2.69, -0.294], [-6.212, 0.0, -0.294], [-3.106, 0.0, -0.294], [-4.659, 2.69, -0.294], [0.0, 0.0, -0.294], [-1.553, 2.69, -0.294], [-3.106, 5.38, -0.294], [-6.212, -3.586, 0.294], [-1.553, 4.483, 0.294], [-4.659, -0.897, 0.294], [-6.212, 1.793, 0.294], [-1.553, -0.897, 0.294], [-3.106, 1.793, 0.294], [-4.659, 4.483, 0.294], [-6.212, -3.586, 2.193], [-1.553, 4.483, 2.193], [-4.659, -0.897, 2.193], [-6.212, 1.793, 2.193], [-1.553, -0.897, 2.193], [-3.106, 1.793, 2.193], [-4.659, 4.483, 2.193], [-4.659, -2.69, 2.781], [-6.212, 0.0, 2.781], [-3.106, 0.0, 2.781], [-4.659, 2.69, 2.781], [0.0, 0.0, 2.781], [-1.553, 2.69, 2.781], [-3.106, 5.38, 2.781], [-4.66, -2.692, 4.688], [-6.216, -0.0, 4.694], [-3.104, -0.003, 4.694], [-4.658, 2.694, 4.695], [-0.003, 0.003, 4.688], [-1.55, 2.691, 4.687], [-3.105, 5.38, 4.695], [-6.212, -3.585, 5.265], [-1.557, 4.478, 5.264], [-4.661, -0.901, 5.254], [-6.216, 1.798, 5.252], [-1.547, -0.897, 5.265], [-3.099, 1.794, 5.252], [-4.661, 4.49, 5.263], [-3.094, 1.792, 7.166], [-6.216, 1.804, 7.167], [-4.665, -0.903, 7.168], [-6.212, -3.583, 7.182], [-4.662, 4.497, 7.19], [-1.542, -0.897, 7.193], [-1.559, 4.475, 7.19], [-4.65, 2.69, 7.692], [-6.214, 0.008, 7.704], [-3.113, -0.003, 7.704], [-3.103, 5.381, 7.746], [-4.673, -2.688, 7.763], [-6.205, -5.363, 7.759], [-1.545, 2.68, 7.767], [-4.624, 2.675, 9.608], [-6.215, 0.039, 9.625], [-3.144, -0.019, 9.625], [-4.674, -2.686, 9.708], [-6.2, -5.365, 9.702], [-1.552, 2.675, 9.712], [-3.101, 5.38, 9.711], [-4.665, 4.466, 10.211], [-1.56, -0.879, 10.209], [-6.18, 1.822, 10.213], [-1.532, 4.485, 10.236], [-4.699, -0.883, 10.238], [-3.11, 1.757, 10.236], [-6.215, -3.585, 10.476], [-5.055, 3.088, 12.249], [-6.376, -0.739, 12.315], [-2.439, 0.163, 12.269], [-4.009, -2.053, 12.972], [-2.379, 2.834, 12.978], [-7.414, 1.745, 13.009], [-6.152, -3.663, 13.098], [-3.066, 5.314, 13.792], [-4.637, 0.819, 13.848], [-5.148, 3.5, 14.756], [-6.69, -0.928, 14.85], [-2.058, -0.064, 14.762], [-7.244, 1.719, 15.693], [-2.586, 2.648, 15.629], [-4.082, -1.857, 15.63], [-4.639, 0.831, 16.446], [-6.194, -3.641, 16.254], [-3.091, 5.312, 16.496], [-1.992, -0.027, 17.342], [-5.248, 3.524, 17.35], [-6.721, -0.968, 17.481], [-7.248, 1.715, 18.387], [-2.608, 2.612, 18.262], [-4.12, -1.871, 18.271], [-4.701, 0.757, 19.038], [-6.228, -3.593, 18.901], [-3.032, 5.25, 19.186], [-2.095, -0.128, 19.93], [-5.173, 3.534, 19.95], [-6.749, -0.964, 20.237]]}, "structure_relaxed_in_r2scan": {"lattice_angstrom": [[-1.553, 8.069, 0.0], [-6.212, -5.38, 0.0], [0.421, -3.398, 35.525]], "species": ["Pd", "Pd", "Pd", "Mg", "Mg", "Mg", "Pd", "Pd", "Mg", "Mg", "Mg", "Mg", "N", "N", "N", "N", "N", "N", "N", "Al", "Al", "Al", "Al", "Al", "Al", "Al", "N", "N", "N", "N", "N", "N", "N", "Al", "Al", "Al", "Al", "Al", "Al", "Al", "N", "N", "N", "N", "N", "N", "N", "Al", "Al", "Al", "Al", "Al", "Al", "Al", "N", "N", "N", "N", "N", "N", "N", "Al", "Al", "Al", "Al", "Al", "Al", "Al", "N", "N", "N", "N", "N", "N", "N", "Al", "Al", "Al", "Al", "Al", "Al", "Al", "N", "N", "N", "N", "N", "N", "N", "Al", "Al", "Al", "Al", "Al", "Al", "Al", "N", "N", "N", "N", "N", "N", "N", "Al", "Al", "Al", "Al", "Al", "Al", "Al", "N", "N", "N", "N", "N", "N", "N", "Al", "Al", "Al", "Al", "Al", "Al", "Al", "N", "N", "N", "N", "N", "N", "N", "Al", "Al", "Al", "Al", "Al", "Al", "Al", "Pd", "Pd", "Pd", "Mg", "Mg", "Mg", "Pd", "Pd", "Pd", "Mg", "Mg", "Mg", "Pd", "Pd", "Pd", "Mg", "Mg", "Mg", "Pd", "Pd", "Pd", "Mg", "Mg", "Mg", "Pd", "Pd", "Pd", "Mg", "Mg", "Mg"], "cartesian_positions_angstrom": [[-2.67, 5.787, -14.74], [-4.196, 1.236, -14.523], [-5.756, -3.306, -14.263], [-6.324, -0.552, -14.108], [-4.631, 3.974, -14.056], [-1.704, 0.357, -13.73], [-2.16, 3.06, -13.174], [-3.727, -1.505, -13.169], [-2.829, 5.541, -12.171], [-4.408, 0.897, -11.797], [-6.414, 3.56, -11.691], [-6.237, -1.901, -11.598], [-4.726, 2.651, -10.387], [-7.721, 2.696, -10.26], [-6.154, -0.074, -10.334], [-4.726, -2.762, -10.286], [-3.146, 0.065, -10.249], [-1.492, 2.747, -10.198], [-3.103, 5.412, -10.193], [-4.653, 4.472, -9.715], [-1.565, -0.83, -9.731], [-3.065, 1.865, -9.696], [-4.599, -0.941, -9.638], [-6.234, 1.713, -9.658], [-1.557, 4.523, -9.62], [-6.261, -3.636, -9.545], [-4.668, 4.472, -7.791], [-1.558, -0.87, -7.781], [-6.206, 1.768, -7.759], [-4.651, -0.916, -7.745], [-3.108, 1.825, -7.774], [-1.542, 4.504, -7.728], [-6.216, -3.6, -7.683], [-3.117, 5.399, -7.204], [-4.662, 2.691, -7.18], [-4.649, -2.703, -7.158], [-3.101, 0.021, -7.197], [-6.197, -0.012, -7.15], [-1.555, 8.043, -7.161], [-1.561, 2.706, -7.16], [-4.654, -2.689, -5.26], [-6.206, -0.002, -5.255], [-3.103, 0.006, -5.28], [-4.661, 2.692, -5.272], [0.003, -0.008, -5.26], [-1.557, 2.692, -5.26], [-3.113, 5.383, -5.286], [-6.212, -3.587, -4.688], [-1.558, 4.487, -4.688], [-4.651, -0.894, -4.683], [-6.21, 1.792, -4.68], [-1.556, -0.898, -4.688], [-3.108, 1.794, -4.685], [-4.656, 4.484, -4.683], [-6.212, -3.586, -2.781], [-1.553, 4.483, -2.781], [-4.659, -0.897, -2.781], [-6.212, 1.793, -2.781], [-1.553, -0.897, -2.781], [-3.106, 1.793, -2.781], [-4.659, 4.483, -2.781], [-4.659, -2.69, -2.193], [-6.212, 0.0, -2.193], [-3.106, 0.0, -2.193], [-4.659, 2.69, -2.193], [0.0, 0.0, -2.193], [-1.553, 2.69, -2.193], [-3.106, 5.38, -2.193], [-4.659, -2.69, -0.294], [-6.212, 0.0, -0.294], [-3.106, 0.0, -0.294], [-4.659, 2.69, -0.294], [0.0, 0.0, -0.294], [-1.553, 2.69, -0.294], [-3.106, 5.38, -0.294], [-6.212, -3.586, 0.294], [-1.553, 4.483, 0.294], [-4.659, -0.897, 0.294], [-6.212, 1.793, 0.294], [-1.553, -0.897, 0.294], [-3.106, 1.793, 0.294], [-4.659, 4.483, 0.294], [-6.212, -3.586, 2.193], [-1.553, 4.483, 2.193], [-4.659, -0.897, 2.193], [-6.212, 1.793, 2.193], [-1.553, -0.897, 2.193], [-3.106, 1.793, 2.193], [-4.659, 4.483, 2.193], [-4.659, -2.69, 2.781], [-6.212, 0.0, 2.781], [-3.106, 0.0, 2.781], [-4.659, 2.69, 2.781], [0.0, 0.0, 2.781], [-1.553, 2.69, 2.781], [-3.106, 5.38, 2.781], [-4.662, -2.693, 4.681], [-6.215, 0.001, 4.686], [-3.104, -0.002, 4.687], [-4.658, 2.693, 4.688], [-0.002, 0.004, 4.681], [-1.548, 2.69, 4.682], [-3.106, 5.378, 4.688], [-6.212, -3.586, 5.278], [-1.555, 4.478, 5.274], [-4.662, -0.903, 5.259], [-6.217, 1.798, 5.262], [-1.545, -0.898, 5.272], [-3.1, 1.796, 5.26], [-4.662, 4.49, 5.273], [-3.096, 1.794, 7.16], [-6.219, 1.804, 7.162], [-4.666, -0.905, 7.156], [-6.212, -3.587, 7.186], [-4.666, 4.494, 7.183], [-1.54, -0.898, 7.18], [-1.556, 4.473, 7.185], [-4.654, 2.688, 7.718], [-6.21, 0.008, 7.726], [-3.112, -0.008, 7.71], [-3.105, 5.378, 7.766], [-4.673, -2.686, 7.79], [-6.208, -5.368, 7.792], [-1.545, 2.678, 7.789], [-4.63, 2.673, 9.609], [-6.207, 0.04, 9.617], [-3.137, -0.024, 9.596], [-4.674, -2.677, 9.708], [-6.207, -5.37, 9.715], [-1.551, 2.671, 9.711], [-3.105, 5.375, 9.685], [-4.667, 4.474, 10.243], [-1.567, -0.893, 10.248], [-6.183, 1.817, 10.252], [-1.536, 4.485, 10.25], [-4.688, -0.872, 10.269], [-3.108, 1.746, 10.22], [-6.203, -3.583, 10.506], [-5.193, 3.223, 12.277], [-6.479, -0.696, 12.321], [-2.559, 0.116, 12.252], [-4.126, -2.053, 12.979], [-2.458, 2.851, 12.929], [-7.458, 1.8, 12.994], [-6.276, -3.63, 13.162], [-3.124, 5.363, 13.613], [-4.74, 0.916, 13.74], [-5.084, 3.55, 14.763], [-6.662, -0.943, 14.817], [-2.022, -0.044, 14.709], [-7.159, 1.736, 15.655], [-2.522, 2.635, 15.551], [-4.002, -1.838, 15.626], [-4.562, 0.81, 16.349], [-6.119, -3.657, 16.217], [-2.988, 5.289, 16.397], [-1.892, -0.125, 17.279], [-5.112, 3.466, 17.316], [-6.538, -1.056, 17.416], [-7.026, 1.593, 18.339], [-2.402, 2.505, 18.146], [-3.903, -1.998, 18.269], [-4.439, 0.636, 18.928], [-6.016, -3.734, 18.872], [-2.763, 5.102, 19.104], [-1.814, -0.268, 19.849], [-4.882, 3.315, 19.874], [-6.414, -1.161, 20.143]]}}], "notes_on_the_results": {"notes": ["the search could add or remove atoms at the chemical potentials given, as if from a reservoir, and the interface energy includes what that gained; had the two crystals been their only source, with pure elements left over, the same cells would give 2.10 J/m², or less if those elements reacted in turn"]}, "run_times": ["structure search with the learned potential PET-MAD, 2 runs (168 to 221 atoms): 551 to 707 s each on 16 vCPUs (Intel Xeon).", "r²SCAN relaxation in our DFT code, 2 runs (168 to 221 atoms): 388 to 647 s each on 16 vCPUs (AMD EPYC).", "r²SCAN single point in our DFT code (221 atoms): 1,284 s on 16 vCPUs (AMD EPYC).", "r²SCAN single point in our DFT code (168 atoms): 140 s on 16 vCPUs (AMD EPYC)."]}